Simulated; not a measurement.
{"formula": "Sc2O3", "space_group": "Ia-3", "property": "the elastic constants, and the bulk, shear and Young's moduli, in a hybrid", "method": {"name": "small strains in a hybrid, starting from the crystal as relaxed in HSEsol", "program": "dft", "run_in": "HSEsol", "as_run": ["The DFT code strained the relaxed crystal in HSEsol. Its stresses are corrected for a coarse k-mesh by runs of r²SCAN."], "in_general": "The crystal is strained slightly along each independent direction, in the hybrid that relaxed it and its own magnetic order. Each cell's atoms are relaxed on a coarse k-mesh, and r²SCAN's change of stress on a fine one corrects for that, except in a magnetic or correlated insulator, or where a strain nearly closes r²SCAN's gap. The moduli are Hill's means at 0 K. The DFT code relaxes the crystal and each strained cell's atoms, and gives the stresses. Our own scripts combine them and fit the constants."}, "notes": ["The DFT code strained the relaxed crystal in HSEsol. Its stresses are corrected for a coarse k-mesh by runs of r²SCAN."], "values": {"bulk_modulus_in_GPa": 193, "shear_modulus_in_GPa": 92, "Young's_modulus_in_GPa": 237}, "structure": {"cell": {"a": 9.752}, "sites": [["Sc", "8a", 0, 0, 0], ["Sc", "24d", 0.2859, 0, 0.25], ["O", "48e", 0.0957, 0.1413, 0.6312]], "relaxed_in": "HSEsol", "starting_structure": "a measured one from the Crystallography Open Database"}, "notes_on_the_results": {"notes": ["Elastic constants in GPa (atoms relaxed under strains of about 1%): C₁₁ = 303, C₁₂ = 138, C₄₄ = 98.2.", "A polycrystal, by Hill's mean: bulk modulus 193 GPa, shear modulus 91.7 GPa, Young's modulus 237 GPa, Poisson's ratio 0.29.", "Held at the hybrid's lattice and not its own, and with its atoms relaxed, r²SCAN gives a bulk modulus of 202 GPa and a shear modulus of 88.5 GPa."]}, "run_times": {"this_calculation": ["r²SCAN relaxation in a fixed cell for the elastic constants, 3 runs (40 atoms, 4×4×4 k-mesh, 5 steps): 45 to 99 s each on 16 vCPUs, summing to 3.3 min.", "HSEsol relaxation in a fixed cell for the elastic constants, 2 runs (40 atoms, 2×2×2 k-mesh, 4 steps): 5.9 to 6.0 min each on 16 vCPUs (AMD EPYC).", "r²SCAN single point for the elastic constants, 2 runs (40 atoms, 2×2×2 k-mesh): 9 to 10 s each on 4 vCPUs (AMD EPYC).", "r²SCAN single point for the elastic constants, 2 runs (40 atoms, 4×4×4 k-mesh): 13 s each on 16 vCPUs (AMD EPYC).", "Together these used 4.2 vCPU-hours."]}}